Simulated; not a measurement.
{"formula": "Zr2FeGa3", "space_group": "P6_3/mmc", "property": "magnetic ground state among collinear orders", "method": {"name": "r²SCAN", "program": "dft", "known_error": "On metals of V to Ni other than oxides and halides in our tests, it told rightly whether a magnet has a net moment or is an antiferromagnet in 82 of 96, made strong magnets' net moments 14% too large on average, and gave moments to 13 of 22 that have no magnetic order. Its competing phases and elements may have used any of our builds. Put on one zero, their energies agreed within 0.13 meV per atom in nine of ten, but about one magnetic run in fifty ended in another state."}, "notes": ["The moments are spins alone, and a site's is that within a sphere whose radius is about 0.4 of its atom's shortest bond.", "r²SCAN puts the magnetic metals Cr, Fe and Co too low in energy beside many of their compounds, so one that has been made can seem unstable, most of all where that element is among its competing phases.", "Plain r²SCAN's moments in the antiferromagnetic metals that we tested were about right where the measured ones are large, but 1 to 2 μB too high where those are about 2 μB or less. Plain r²SCAN also gives moments, small or large, to many metals that have no magnetic order."], "caution": "Some of these results are doubtful; see the notes after them.", "values": {"magnetic_order": "antiferromagnetic", "kind_of_order_is_decided_in_this_method": true, "net_moment_μB_per_formula_unit": 0.0, "site_moments_μB": {"Zr": [0.05, -0.05], "Fe": [2.71, -2.71]}, "list_of_orders": [{"order": "the ground state's order (spins opposed in all of the Fe–Fe pairs at 4.14 Å and 2/3 at 5.26 Å)", "energy_meV_per_magnetic_atom": -142}, {"order": "spins opposed in all of the Fe–Fe pairs at 4.14 Å and none at 5.26 Å", "energy_meV_per_magnetic_atom": -104}, {"order": "spins opposed in half of the Fe–Fe pairs at 4.14 Å and 2/3 at 5.26 Å", "energy_meV_per_magnetic_atom": -101}, {"order": "spins opposed in none of the Fe–Fe pairs at 4.14 Å and 2/3 at 5.26 Å", "energy_meV_per_magnetic_atom": -63}, {"order": "parallel spins", "energy_meV_per_magnetic_atom": 0}]}, "structure": {"cell": {"a": 5.222, "c": 8.373}, "sites": [["Zr", "4f", "1/3", "2/3", 0.0595], ["Fe", "2a", 0, 0, 0], ["Ga", "6h", 0.8318, 0.6636, 0.25]], "relaxed_in": "r²SCAN", "starting_structure": "a calculated one from the Alexandria database"}, "ground_state": {"method": "r²SCAN", "program": "dft", "energy_above_hull_meV_per_atom": 57}, "notes_on_the_results": {"notes": ["By their coarse meshes of k-points, the list's energies can be several meV off.", "Spins are opposed in all of the Fe–Fe pairs at 4.19 Å and in 2/3 at 5.22 Å. The spins form alternating (102) layers, 3.1 Å apart.", "This is the lowest state found from eight collinear starts. The list's distances and energies, per Fe, are from rougher runs with fewer k-points, on the structure relaxed from parallel spins. With the two compared states relaxed and with the full k-points, this state lies 159 meV per Fe below parallel spins. The list leaves out further states, from −20 up.", "By our own fit to the orders' energies, the couplings compete. So a non-collinear order, which this search leaves out, is likely to be lower.", "In its magnetic order, a distortion strains the crystal by up to 0.3%, which is averaged out in the structure that is given."]}}